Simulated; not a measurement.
{"formula": "TiCl3", "space_group": "C2/m", "property": "effective masses", "method": {"name": "r²SCAN+U+rVV10 without spin–orbit coupling or phonons, as the bare bands' conductivity masses, averaged over each edge's carriers at 300 K", "program": "The DFT code and BoltzTraP2 26.3.1"}, "notes": ["The layers lie in the ab plane.", "A carrier's mass is the harmonic mean over directions.", "The distance to the next band is the least at one k-point, among the states within 0.1 eV of the edge.", "The moments are held in their order, which a real crystal may have lost at 300 K. Another order, even of nearly the same energy, can halve or double a heavy mass.", "Values are capped at 50 mₑ. A heavier mass is only rough, and the interpolation's noise can make it far too light.", "These masses can depend strongly on the U, and with the same U two codes differed by a quarter in one of our tests. Real carriers in such a crystal may hop as small polarons, which are left out.", "The remaining notes are on the crystal's structure and ground state.", "In our tests on five chlorides and bromides, the gap in r²SCAN with a U was up to 1.5 eV too narrow.", "r²SCAN+U+rVV10 can choose the wrong magnetic order, or give one to a crystal that really has none.", "A U can give moments to a compound with one d electron that really has none, as it does the metal SrVO₃, and VO₂, whose ions really pair.", "With a U, an order of the d orbitals can distort a crystal far more than it really does."], "caution": "Some of these results are doubtful; see the notes after them.", "structure": {"cell": {"a": 6.093, "b": 10.834, "c": 5.868, "beta": 90.01}, "sites": [["Ti", "4g", 0, 0.1607, 0], ["Cl", "4i", 0.153, 0, 0.7602], ["Cl", "8j", 0.1821, 0.3242, 0.7654]], "relaxed_in": "r²SCAN+U+rVV10 (U = 1.4 eV on Ti)", "starting_structure": "a calculated one from the Materials Project"}, "values": {"electron_mass_mₑ": 13, "electron_masses_by_direction_mₑ": {"at 21° from the normal to the bc plane": 6.0, "at 21° from c": 18, "along b": "over 50"}, "electron_mass_within_layers_mₑ": 12, "electron_density_of_states_mass_mₑ": 13, "effective_density_of_conduction_states_at_300_K_per_cm3": 1.2e+21, "distance_to_the_next_conduction_band_of_its_spin_eV": 0.0, "hole_mass_mₑ": 11, "hole_masses_by_direction_mₑ": {"along [10−1]": 8.8, "along b": 8.8, "at 3° from [101]": 28}, "hole_mass_within_layers_mₑ": 10, "hole_density_of_states_mass_mₑ": 9.3, "effective_density_of_valence_states_at_300_K_per_cm3": 7.1e+20, "distance_to_the_next_valence_band_of_its_spin_eV": 0.01}, "ground_state": {"method": "r²SCAN+U+rVV10", "program": "dft", "energy_above_hull_meV_per_atom": 0, "magnetic_order": "antiferromagnetic"}, "notes_on_the_results": {"notes": ["Electrons: 6.01 mₑ at 21° from the normal to the bc plane, 18.5 at 21° from c and 70 along b, with a harmonic mean of 12.8. Within the layers the mass runs from 6.60 mₑ along a to 70 along b, with a harmonic mean of 12.1, or 11.7 with the heavier counted as 50. Their density-of-states mass, with all bands and valleys, is 13.1 mₑ. At the edge's own wavevector, the next band of its spin lies 0.06 eV higher. Among the states within 0.1 eV of the edge, that vertical distance falls to zero.", "The magnetic cell is twice as large as the crystal's primitive cell. That folds the bands, so the next band can be the same one, brought from another wavevector.", "The remaining notes are on the crystal's structure and ground state.", "The crystal's relaxation began in space group P-31m with 8 atoms in the primitive cell, and didn't keep that symmetry."], "on_the_method": {"known_error": "We have no test on magnets or on bands as narrow as its electrons' and holes', whose masses depend strongly on the functional and the U, and whose real carriers often hop as small polarons."}}, "run_times": {"this_property": ["r²SCAN+U+rVV10 single point with band energies, 6 runs (16 atoms, 96 k-points, spin-polarised): from 15 s (bands at 1 k-point) to 92 s (bands at 320 k-points) on 16 vCPUs (AMD EPYC), summing to 4.4 min.", "BoltzTraP2, band interpolation and Boltzmann transport (16 atoms, 12 bands, 403 irreducible k-points): 6 s on 4 vCPUs (AMD EPYC).", "Together these used 71 vCPU-minutes."]}}